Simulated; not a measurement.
{"series": "On amorphous SiO₂ with 1.4 free OH per nm², one Si atom takes one Me₂amd after another", "what_changes": "their number", "about": "These values are gathered from the members' own records, and the series may have further members that aren't given here. A pair of members is compared in the methods that have both. The methods disagree on it if two put it in opposite orders, each by more than any stated margin, and it's otherwise too close to tell if one is within that margin. Signs are counted likewise. A percentage is null where the mean size is within the margin. Agreement between methods doesn't show that they're right.", "quantities": [{"quantity": "the energy to take up the last ligand from its acid, in eV", "methods_and_checks": ["A model of a step in thermal atomic layer etching. Materials and reagents are varied systematically, so this pair needn't be a known or workable etch. Each value is the energy of its equation's right side less the left, so a large positive one is a very unfavourable step. What isn't in square brackets is a gas. Each gas is the one written molecule, though some would condense or form dimers, as those of Al and Ga do strongly. Plane-wave PAW DFT, with no zero-point terms. Learned potentials proposed the structures, r²SCAN+rVV10 converged them, and any other method is a single point on those. RPBE has no dispersion term, so can put a state that dispersion binds, as it does a large adsorbed molecule, far too high. This sort missed our check against whether acetylacetone etches oxide powders continuously, a little or not at all, which tests only an order. Over 9 cases, the energy of an atom's whole removal from one flat face in r²SCAN+rVV10 put 7 of 20 like pairs (35%) in the measured order, where the mark was 75% and chance gives 50%. So these energies alone don't tell which oxides an acid etches. No other acid was tested. Split afterwards, 4 of 6 pairs of one valence were right, but only 3 of the other 14. The likely reason is that these energies lack the entropy of the gas that is used up, and so favour a metal that takes more ligands. With two or more ligands on the atom, one search alone can miss a far lower form. "], "members": [{"member": "1", "note": "[surface] + H(Me₂amd) → [Si with 1 Me₂amd, 1 H]. Me₂amd is N,N'-dimethylacetamidinate. The reacting Si is in a strained three-membered ring, so it's probably more reactive than most of a silica surface. The whole face can rebuild to a lower form. Its own record lists a doubt.", "r²SCAN+rVV10": -1.87, "HSE06-D3(BJ)": -1.97, "rev-vdW-DF2": -1.6, "RPBE": 0.01, "ωB97M-V": -1.84}, {"member": "2", "note": "[Si with 1 Me₂amd, 1 H] + H(Me₂amd) → [Si with 2 Me₂amd, 2 H]. With 2 Me₂amd, 1 of the surface's own O has changed site. That state's energy includes this, on which the methods can differ much. With 2 Me₂amd, the Si atom has moved 2.8 Å from its site, and is already partly removed. Me₂amd is N,N'-dimethylacetamidinate. By a learned potential, the surface with 2 Me₂amd on its Si atom and 2 H on its O atoms is metastable by about 0.2 eV. The reacting Si is in a strained three-membered ring, so it's probably more reactive than most of a silica surface. The whole face can rebuild to a lower form. Its own record lists a doubt.", "r²SCAN+rVV10": -0.95, "HSE06-D3(BJ)": -0.96, "rev-vdW-DF2": -1.0, "RPBE": -0.75, "ωB97M-V": -1.0}, {"member": "3", "note": "[Si with 2 Me₂amd, 2 H] + H(Me₂amd) → [Si with 3 Me₂amd, 3 H]. With 2 Me₂amd, 1 of the surface's own O has changed site. That state's energy includes this, on which the methods can differ much. With 2 Me₂amd, the Si atom has moved 2.8 Å from its site, and is already partly removed. On the surface SiC₁₂H₂₇N₆ is held as a cation, with a Bader charge of +0.9. With 3 Me₂amd, 1 proton lies under the surface, and no way there was calculated. So that state's energy isn't that of binding on top. With 3 Me₂amd, 1 of the surface's own O has changed site. That state's energy includes this, on which the methods can differ much. With 3 Me₂amd, the Si atom has moved 5.0 Å from its site, and is already partly removed. Me₂amd is N,N'-dimethylacetamidinate. By a learned potential, the surface with 2 Me₂amd on its Si atom and 2 H on its O atoms is metastable by about 0.2 eV. The reacting Si is in a strained three-membered ring, so it's probably more reactive than most of a silica surface. The whole face can rebuild to a lower form. Its own record lists a doubt.", "r²SCAN+rVV10": -0.66, "HSE06-D3(BJ)": -0.82, "rev-vdW-DF2": -0.71, "RPBE": 0.21, "ωB97M-V": -0.7}], "agreement": {"margin": 0.03, "all methods but RPBE": {"on_each_member's_sign": {"agree": 3, "disagree": 0}, "on_each_pair's_order": {"agree": 3, "disagree": 0}}, "all methods": {"on_each_member's_sign": {"agree": 1, "disagree": 1, "too_close_to_tell": 1}, "on_each_pair's_order": {"agree": 2, "disagree": 1}}, "HSE06-D3(BJ) against r²SCAN+rVV10": {"on_each_member's_sign": {"agree": 3, "disagree": 0}, "on_each_pair's_order": {"agree": 3, "disagree": 0}, "mean_difference": -0.09, "mean_absolute_difference_as_percent_of_the_mean_size": 7.8, "mean_absolute_difference_in_changes_between_members_as_percent_of_their_mean_size": 12.4}, "rev-vdW-DF2 against r²SCAN+rVV10": {"on_each_member's_sign": {"agree": 3, "disagree": 0}, "on_each_pair's_order": {"agree": 3, "disagree": 0}, "mean_difference": 0.0567, "mean_absolute_difference_as_percent_of_the_mean_size": 10.6, "mean_absolute_difference_in_changes_between_members_as_percent_of_their_mean_size": 26.4}, "ωB97M-V against r²SCAN+rVV10": {"on_each_member's_sign": {"agree": 3, "disagree": 0}, "on_each_pair's_order": {"agree": 3, "disagree": 0}, "mean_difference": -0.02, "mean_absolute_difference_as_percent_of_the_mean_size": 3.4, "mean_absolute_difference_in_changes_between_members_as_percent_of_their_mean_size": 6.6}, "RPBE against r²SCAN+rVV10": {"on_each_member's_sign": {"agree": 1, "disagree": 1, "too_close_to_tell": 1}, "on_each_pair's_order": {"agree": 2, "disagree": 1}, "mean_difference": 0.983, "mean_absolute_difference_as_percent_of_the_mean_size": 84.8, "mean_absolute_difference_in_changes_between_members_as_percent_of_their_mean_size": 138.8}}}]}